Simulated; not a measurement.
{"material": "amorphous Ge₃₁As₁₈Se₂₇Te₂₄", "family": "selector and phase-change alloys", "design": {"base": "Te", "second": "Ge", "second_percent": 31, "third": "Se", "third_percent": 27, "fourth": "As", "fourth_percent": 18}, "nominal_atomic_percent": {"As": 18.0, "Ge": 31.0, "Se": 27.0, "Te": 24.0}, "method": "One cell of this glass, which learned potentials quenched from the melt and DFT then relaxed. One cell's values scatter about the glass's. The melts were cooled under a load, which was chosen to bring six trial glasses near their measured densities. So fast a quench leaves more disorder than a real glass has, and the composition may really crystallise or unmix. VASP then calculated the cells in r²SCAN+rVV10 at one k-point, without spin. A cell counts as relaxed if no force is over 0.15 eV/Å. A learned potential proposes how the ions follow a strain or a field, and directions in which it slides are pinned. That can leave one cell's modulus a fifth too high. The moduli are Voigt's averages, an upper bound. Neighbours are counted within 0.4 Å of the sum of their covalent radii but not across four-membered rings, and their means are over the atoms. The mean bond length averages each kind of bond's median. The formation energy is from the elements' crystals and molecules, whose runs had their own cutoff and k-meshes, with no correction. The electrons' responses are plain r²SCAN's. The spectrum is of independent electrons on a finer mesh, with the empty bands raised by HSE06's shift. Tauc's line is fitted where α is 100,000 to 400,000 per cm. The index is at 1550 nm, from that spectrum alone. The index leaves out the defects' absorption, below the Tauc gap or under 0.25 eV in r²SCAN. A nearly gapless cell's index can be a fifth from the others'.", "check_against_measurements": {"summary": "Against measurements on chalcogenide films and glasses, this method's mean error, and its root-mean-square error in a change, were: density 3% low and 4% (32 cases, and 1 with no value); Young's modulus 14% low and 20% (32 cases); index 7% high and 11% (18 cases); dielectric constant κ 4% high and 24% (8 cases, and 2 with no value); Tauc gap 22% low and 29% (27 cases). Over amorphous materials of all sorts, they were 1% high and 2% for 50 bond lengths, and 1% high and 13% for 53 coordination numbers. Between like materials the Tauc gap did no better than predicting no change. There were too few cases to judge dielectric constant κ. No formation energy or thermal conductivity was compared.", "properties": {"density": {"bar": "met", "least_change_taken_as_resolved": "10%"}, "Young's modulus": {"bar": "missed, with an error in a change of 20%, against a bar of 13% and 44% for predicting no change", "least_change_taken_as_resolved": "22%"}, "refractive index": {"bar": "missed, with an error in a change of 11%, against a bar of 3.5% and 22% for predicting no change", "least_change_taken_as_resolved": "13%"}, "mean bond length": {"bar": "missed, with an error in a change of 2.7% among films, against a bar of 2% and 22% for predicting no change", "least_change_taken_as_resolved": "4%"}, "mean coordination number": {"bar": "missed, with an error in a change of 13% (15% among films), against a bar of 10% and 69% for predicting no change", "least_change_taken_as_resolved": "17%"}}, "failed": {"Tauc gap, between like materials": "an error in a change of 29%, against a bar of 9% and 24% for predicting no change"}}, "atoms_in_the_cell": {"As": 18, "Ge": 31, "Se": 27, "Te": 24}, "density_g_per_cm3": 4.917, "youngs_modulus_gpa": 26.054, "mean_coordination": 2.84, "mean_bond_length_angstrom": 2.505, "formation_energy_ev_per_atom": -0.038, "refractive_index": 3.652, "tauc_gap_ev": 0.835, "bulk_modulus_gpa": 19.046, "shear_modulus_gpa": 10.241, "hse06_gap_between_levels_at_gamma_ev": 0.857, "failures": ["It gave no response to a field. Its ε∞ was very uneven or far too large, as a level in the gap can make it, and is left out."], "structure_from_the_learned_potential": {"cubic_cell_side_angstrom": 14.393, "positions_angstrom": {"As": [[1.486, 3.545, 10.923], [2.714, 4.551, 6.646], [10.964, 12.853, 1.18], [7.654, 1.896, 1.775], [8.248, 5.146, 10.171], [9.818, 6.897, 9.363], [5.475, 14.005, 12.449], [2.951, 1.543, 11.19], [4.898, 11.701, 13.292], [2.881, 6.809, 5.684], [6.616, 9.165, 10.579], [7.81, 10.275, 3.081], [8.937, 2.744, 14.141], [9.215, 1.881, 3.73], [4.892, 2.279, 3.205], [12.428, 12.078, 7.061], [12.015, 11.239, 2.729], [4.776, 12.601, 9.475]], "Ge": [[1.041, 0.057, 10.65], [8.184, 11.024, 10.732], [12.869, 4.402, 4.588], [7.844, 3.413, 5.135], [13.37, 5.826, 12.465], [11.368, 12.489, 4.749], [10.152, 9.696, 2.692], [1.998, 10.719, 4.56], [9.142, 6.627, 3.959], [10.507, 10.248, 10.355], [0.541, 6.924, 4.927], [0.372, 4.206, 7.712], [4.273, 0.567, 14.36], [11.646, 5.253, 9.867], [3.175, 9.241, 1.363], [2.526, 14.284, 3.218], [6.856, 3.39, 12.88], [4.756, 10.689, 11.032], [2.454, 12.119, 13.246], [10.864, 3.648, 3.149], [3.577, 5.703, 8.61], [13.288, 0.847, 2.147], [12.736, 1.056, 9.097], [10.552, 11.07, 13.897], [8.085, 10.914, 5.54], [1.765, 6.839, 13.94], [2.145, 3.261, 4.251], [3.969, 7.31, 12.675], [5.921, 2.918, 8.818], [4.836, 11.198, 7.491], [7.673, 13.76, 13.552]], "Se": [[2.413, 7.035, 1.862], [10.401, 8.864, 0.41], [0.892, 12.691, 3.76], [13.279, 5.999, 6.503], [9.249, 5.23, 5.89], [12.202, 0.324, 4.21], [1.24, 1.703, 2.231], [13.372, 1.105, 11.4], [11.886, 11.401, 11.939], [9.766, 5.418, 1.987], [7.717, 13.877, 1.548], [3.409, 5.008, 10.881], [6.999, 2.149, 10.823], [14.32, 5.529, 3.062], [8.155, 11.339, 13.233], [11.364, 4.589, 12.172], [4.001, 10.177, 3.404], [2.751, 7.817, 7.935], [4.472, 13.652, 1.993], [10.907, 8.151, 4.359], [12.227, 2.832, 1.333], [5.021, 8.879, 14.368], [1.409, 10.632, 0.443], [1.983, 0.042, 13.828], [1.251, 12.102, 11.145], [10.34, 8.085, 11.363], [9.114, 13.092, 4.965]], "Te": [[6.925, 7.854, 3.373], [7.369, 13.074, 9.403], [4.612, 3.194, 14.327], [13.952, 6.516, 10.013], [11.085, 9.918, 7.805], [7.245, 5.94, 12.41], [5.801, 12.38, 5.463], [3.616, 1.124, 5.267], [3.503, 1.876, 8.63], [2.74, 9.07, 11.021], [9.733, 0.686, 12.76], [13.707, 7.847, 13.993], [5.684, 4.509, 4.18], [7.438, 1.711, 7.072], [11.396, 3.174, 8.293], [13.302, 13.537, 0.209], [10.888, 13.777, 8.315], [6.226, 5.522, 8.261], [14.225, 9.307, 4.187], [0.885, 4.231, 13.49], [0.575, 0.134, 8.065], [14.287, 2.462, 5.653], [6.461, 9.129, 7.977], [2.251, 11.035, 7.127]]}}, "structure_relaxed_by_dft": {"cubic_cell_side_angstrom": 14.374, "positions_angstrom": {"As": [[1.496, 3.562, 11.055], [2.64, 4.538, 6.781], [11.01, 12.986, 1.217], [7.808, 1.692, 1.964], [8.529, 4.85, 10.412], [9.72, 6.808, 9.369], [5.537, 13.977, 12.475], [2.911, 1.497, 11.155], [4.785, 11.725, 13.264], [2.901, 6.818, 5.77], [6.427, 9.068, 10.644], [7.874, 10.3, 2.768], [8.993, 2.565, 14.235], [9.448, 1.755, 3.987], [5.037, 2.309, 2.907], [12.363, 12.057, 7.193], [12.006, 11.406, 2.898], [4.792, 12.63, 9.467]], "Ge": [[0.892, 0.177, 10.595], [8.125, 10.841, 10.824], [12.939, 4.384, 4.533], [7.904, 3.424, 5.233], [12.996, 5.723, 12.695], [11.202, 12.538, 4.943], [10.245, 9.737, 2.676], [2.003, 10.831, 4.516], [9.096, 6.616, 3.885], [10.48, 10.122, 10.437], [0.598, 6.963, 4.881], [0.266, 4.096, 7.685], [4.279, 0.576, 14.325], [11.538, 5.062, 9.524], [3.092, 9.29, 1.271], [2.627, 0.014, 3.211], [6.92, 3.336, 12.994], [4.649, 10.714, 11.013], [2.365, 12.224, 13.186], [10.976, 3.542, 3.178], [3.494, 5.749, 8.709], [13.595, 0.883, 2.446], [12.606, 1.183, 8.91], [10.606, 11.12, 13.953], [7.832, 10.644, 5.306], [1.895, 6.752, 13.735], [2.338, 3.359, 4.272], [4.038, 7.438, 12.451], [5.845, 3.082, 8.896], [4.838, 11.171, 7.509], [7.673, 13.57, 13.668]], "Se": [[2.347, 7.074, 1.736], [10.754, 8.919, 0.455], [0.904, 12.896, 3.855], [13.3, 5.971, 6.414], [9.068, 5.422, 5.976], [11.77, 0.446, 4.363], [1.72, 1.914, 2.108], [13.222, 1.386, 11.229], [11.826, 11.444, 11.928], [9.713, 5.209, 2.051], [7.776, 13.683, 1.704], [3.464, 4.98, 10.986], [6.915, 2.148, 10.895], [14.315, 5.585, 2.995], [8.152, 11.164, 13.368], [10.603, 3.919, 11.412], [3.964, 10.182, 3.329], [2.591, 7.84, 7.986], [4.472, 13.604, 1.934], [10.883, 8.113, 4.313], [12.295, 2.724, 1.389], [5.016, 8.827, 14.354], [1.372, 10.848, 0.505], [1.984, 0.202, 13.76], [1.122, 12.214, 11.103], [10.438, 7.916, 11.386], [8.895, 12.891, 5.205]], "Te": [[7.079, 7.805, 2.733], [7.387, 12.992, 9.555], [4.68, 3.205, 0.035], [13.807, 6.135, 10.087], [11.04, 9.846, 7.884], [7.434, 5.86, 12.575], [5.658, 12.277, 5.373], [3.868, 1.231, 5.173], [3.424, 2.025, 8.61], [2.496, 9.271, 11.115], [9.715, 0.517, 12.822], [14.097, 8.093, 13.32], [5.789, 4.491, 4.028], [7.367, 1.787, 7.199], [11.334, 3.152, 7.694], [13.344, 13.627, 0.257], [10.787, 13.767, 8.367], [6.088, 5.634, 8.352], [14.239, 9.365, 4.138], [0.918, 4.229, 13.591], [0.476, 0.186, 7.985], [0.004, 2.372, 5.407], [6.536, 9.172, 8.025], [2.252, 11.002, 7.105]]}}, "run_times": ["melt and quench on a learned NEP in LAMMPS, and an anneal on PET-MAD-S 1.6, 6 runs (100 atoms): 988 to 1,171 s each on 4 vCPUs (AMD EPYC).", "r²SCAN+rVV10 relaxation in VASP, 6 runs (100 atoms): 268 to 1,312 s each on 16 vCPUs (AMD EPYC, Intel Xeon).", "r²SCAN response to a field in VASP, 4 runs (100 atoms): 1,253 to 4,115 s each on 16 vCPUs (AMD EPYC, Intel Xeon).", "r²SCAN+rVV10 force constants in VASP, 4 runs (100 atoms): 514 to 703 s each on 16 vCPUs (AMD EPYC, Intel Xeon).", "r²SCAN+rVV10 elastic constants in VASP, 6 runs (100 atoms): 662 to 1,943 s each on 16 vCPUs (AMD EPYC, Intel Xeon).", "HSE06 levels in VASP, 4 runs (100 atoms): 141 to 266 s each on 16 vCPUs (AMD EPYC, Intel Xeon).", "r²SCAN optical spectrum in VASP, 4 runs (100 atoms): 523 to 840 s each on 16 vCPUs (AMD EPYC)."]}